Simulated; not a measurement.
{"material": "amorphous TiO₂", "defect": "Sn in place of Ti", "method": "These results are calculated by density functional theory, in the hybrid HSE06 unless a key names another functional. The film is modelled by 6 periodic cells, with no surface, which were chosen from 8 for a low energy and a wide gap. First the learned potential PET-MAD-S 1.6 quenched them from the melt at about 50 K/ps, with springs to keep hot anions from pairing. r²SCAN then aged each by keeping whichever of over 100 local disturbances lowered it, and r²SCAN+rVV10 relaxed it to zero stress. Plain r²SCAN then relaxed its atoms once more. Each site is a random Ti atom of a cell. The film only relaxes about the defect, and isn't melted or annealed with it, so an impurity that was there during growth may be bonded otherwise. Our plane-wave PAW DFT code relaxed each charge at fixed volume and spin, first in r²SCAN (500 eV) from distorted starts and from the neighbouring charges' structures, and then in HSE06 (450 eV) from the best of those, at Γ. Spin–orbit coupling and zero-point motion are left out. Charged cells have Kumagai and Oba's correction, and vertical levels that of Gake et al., both in our own code, with the film's dielectric constants from perturbation theory in r²SCAN, at Γ in one to three of its cells.", "known_error": "In our tests, mostly on vacancies, H and main-group guests in oxides and nitrides, a site's thermodynamic level in HSE06 moved by 0.05 eV in VASP at the same structures (root mean square), by 0.2 in a cell four times as large, and by 0.2 with 60% more starts, which moved a mean of six sites by 0.1. Most hardly moved, and a few by 1 eV or more. Those starts moved HSE06's vertical levels by 0.4 eV, and formation energies in both HSE06 and r²SCAN by 0.2, apart from two sites in Si₃N₄. Where we compared them, HSE06's gaps of such cells lay from about 1.5 eV under measured ones (SiO₂ and AlN) to about 1 over (Nb₂O₅), so whether a level near an edge is in a real film's gap isn't settled.", "check_against_measurements": "In HSE06, eleven vertical levels in amorphous oxides were 0.9 eV from measured absorption, photoemission and detrapping energies (root mean square), which misses our bar of 0.6, though an absorption also has the attraction that these leave out. The error in a change was 1.2 eV, against 2.1 for predicting none. HSE06's thermodynamic levels in two silicate glasses failed against redox potentials in melts: under 80% of pairs were in order, and changes were worse than predicting none. A melt compensates each charge and these cells don't, and the errors follow the defect's charge, by about 1 eV for each unit.", "definitions": "A level is the Fermi level at which two relaxed charges are equal in energy, whatever barrier lies between them. A vertical level keeps the atoms of its first charge, and has no attraction between electron and hole. Each method's edges are its own highest filled and lowest empty levels of the same cell with nothing added. They can be tail states, and they and the film's own traps can lie on the miscoordinated atoms that a fast quench leaves. U is the level at which a charge gains an electron less that at which it loses one. It is given only at sites where every carrier is on or beside the defect, and the spin on the Sn changes in both steps with no bond between anions made or broken, so its mean needn't be the difference of the mean levels. A carrier counts as spread if under about half of it lies in a sphere of 15 atoms' volume. So small a cell can't hold a shallow, hydrogen-like state. A state with no unpaired electron is spin-restricted. Each method has its own state of each charge, which is the lowest that it found, except that one with a spread carrier has to be 0.7 eV lower to count, and one with a carrier trapped elsewhere 0.5 eV. Charges that weren't tried can be lower, as the film itself can trap further carriers. A bond is any contact within 0.45 Å of the covalent radii's sum that no third atom bridges at over 80°. Formation energies have the Fermi level at the method's own valence edge, and exchange atoms with grey Sn and ω-Ti. They leave out what the glass itself gained, where undoing the defect shows a gain. If the Sn held all the change, its formal valence would be the charge plus 4. An atom's spin or share is that in its Voronoi cell.", "charges_tried": ["+1", "0", "−1", "−2"], "site": "2 of 6", "place_angstrom": [8.73, 5.3, 2.02], "bonds_of_the_Ti_that_was_there_in_r2scan": "O at 1.82, O at 1.92, O at 1.93, O at 1.96, O at 2.07, O at 2.08 Å", "the_host_cells_atoms_by_number_of_bonds_in_r2scan": {"O": {"2": 16, "3": 46, "4": 10}, "Ti": {"5": 8, "6": 26, "7": 2}}, "structure_before_relaxing_made_from_the_r2scan_host": {"lattice_angstrom": [[10.793, -0.065, -0.27], [-0.067, 10.968, -0.284], [-0.276, -0.288, 10.715]], "positions_angstrom": {"O1": [7.68, 6.9, 1.8], "O2": [7.91, 8.21, 5.47], "O3": [10.62, 1.47, -0.19], "O4": [2.48, 8.18, 9.56], "O5": [7.06, 0.1, 5.81], "O6": [9.34, 9.24, 10.44], "O7": [0.48, 2.34, 2.52], "O8": [8.64, 2.74, 4.87], "O9": [9.69, 10.28, 5.7], "O10": [10.11, 0.92, 4.14], "O11": [2.57, 9.88, 7.36], "O12": [8.84, 8.46, 7.78], "O13": [8.07, 4.98, 10.7], "O14": [4.33, 8.24, 6.93], "O15": [4.32, 9.82, 9.29], "O16": [4.97, 2.05, 4.67], "O17": [9.86, 8.01, 3.84], "O18": [8.25, 10.81, 8.24], "O19": [2.88, 0.3, 4.16], "O20": [3.62, 3.24, 7.32], "O21": [2.43, 6.11, 8.13], "O22": [8.29, 9.58, 2.93], "O23": [10.29, 6.23, 5.7], "O24": [3.7, 8.66, 4.06], "O25": [3.19, 6.56, 1.28], "O26": [7.42, 1.4, 3.32], "O27": [0.3, 3.58, 5.52], "O28": [8.16, 3.48, 1.76], "O29": [2.38, 2.29, 10.95], "O30": [8.43, 4.74, 6.47], "O31": [6.6, 2.62, 6.76], "O32": [1.12, 6.57, 0.01], "O33": [5.7, 4.17, 8.3], "O34": [7.05, 7.51, 9.61], "O35": [1.03, 5.68, 3.93], "O36": [1.36, 1.11, 6.26], "O37": [6.39, 9.19, 7.71], "O38": [5.96, 7.65, 3.84], "O39": [5.81, 10.2, 2.46], "O40": [5.01, 2.38, 9.98], "O41": [9.69, 2.17, 7.36], "O42": [9.18, 0.67, 1.75], "O43": [7.97, 2.4, 9.58], "O44": [7.0, 10.34, -0.1], "O45": [4.77, 6.48, 9.31], "O46": [5.75, 0.61, 8.55], "O47": [2.72, 3.16, 4.46], "O48": [0.59, 8.34, 7.14], "O49": [8.39, 5.83, 3.86], "O50": [1.73, 4.38, 1.92], "O51": [5.93, 4.85, 0.42], "O52": [4.22, 0.58, 0.74], "O53": [0.42, 10.17, 2.49], "O54": [2.4, 7.18, 5.72], "O55": [1.58, -0.3, 0.36], "O56": [0.13, 0.1, 8.54], "O57": [4.55, 3.57, 2.22], "O58": [5.46, 7.79, 1.02], "O59": [10.3, 5.99, 1.4], "O60": [1.02, 9.45, 4.84], "O61": [9.71, 6.04, 8.53], "O62": [3.93, 5.65, 4.1], "O63": [3.25, 9.34, 1.69], "O64": [4.84, 5.87, 6.65], "O65": [3.21, 4.57, 9.9], "O66": [4.19, 0.79, 6.79], "O67": [9.92, 4.03, 3.16], "O68": [1.45, 7.81, 3.03], "O69": [10.62, 3.69, 10.07], "O70": [6.11, 4.32, 4.86], "O71": [7.11, 6.44, 7.26], "O72": [6.73, 1.64, 0.95], "Ti73": [6.8, 1.71, 5.08], "Ti74": [9.37, 1.26, 8.88], "Ti75": [3.12, 1.49, 5.43], "Ti76": [2.88, 6.72, -0.52], "Ti77": [1.0, 2.9, 0.78], "Ti78": [0.69, 7.38, 4.84], "Ti79": [9.46, 4.66, 4.98], "Ti80": [4.55, 10.14, 7.52], "Ti81": [5.34, 11.38, 10.14], "Ti82": [0.75, 10.3, 6.89], "Ti83": [3.88, 4.9, 8.06], "Ti84": [4.17, 7.09, 5.09], "Ti85": [10.0, 9.93, 3.7], "Ti86": [7.85, 7.73, 3.62], "Ti87": [5.73, 7.37, 8.01], "Ti88": [4.15, 3.65, 0.41], "Ti89": [9.19, 2.19, 3.0], "Ti90": [4.51, 3.84, 3.96], "Ti91": [1.5, 6.31, 1.97], "Ti92": [8.02, 9.75, 6.44], "Ti93": [6.54, 4.63, 6.6], "Ti94": [3.15, 10.07, -0.01], "Ti95": [9.02, 6.75, 7.08], "Ti96": [10.62, 10.78, 0.53], "Ti97": [1.13, 3.84, 3.64], "Ti98": [7.22, 3.37, 0.14], "Ti99": [9.9, 5.3, 10.18], "Ti100": [4.94, 8.68, 2.54], "Ti101": [7.38, 0.04, 2.01], "Ti102": [5.18, 2.3, 7.91], "Ti103": [2.29, 7.95, 7.55], "Ti104": [6.54, 6.63, 0.21], "Ti105": [10.45, 1.89, 5.76], "Ti106": [2.18, 9.62, 3.31], "Ti107": [7.88, 9.18, 9.34], "Sn108": [8.73, 5.3, 2.02]}}, "gap_in_hse06_ev": 4.27, "gap_in_r2scan_ev": 3.01, "levels": [{"charges": "+1/0", "above_valence_edge_in_hse06_ev": 1.07, "below_conduction_edge_in_hse06_ev": 3.2, "above_valence_edge_in_r2scan_ev": 0.45, "notes_on_hse06": ["Here a carrier lies mainly on the film's atoms beyond the defect's first neighbours at charge +1, in a trap that the film has anyway or that the defect made."]}, {"charges": "0/−1", "above_valence_edge_in_hse06_ev": 3.58, "below_conduction_edge_in_hse06_ev": 0.69, "above_valence_edge_in_r2scan_ev": 2.86, "notes_on_hse06": ["Here a carrier lies mainly on the film's atoms beyond the defect's first neighbours at charge −1, in a trap that the film has anyway or that the defect made."]}, {"charges": "−1/−2", "above_valence_edge_in_hse06_ev": 4.04, "below_conduction_edge_in_hse06_ev": 0.23, "above_valence_edge_in_r2scan_ev": 3.06, "notes_on_hse06": ["Here a carrier lies mainly on the film's atoms beyond the defect's first neighbours at charge −1, in a trap that the film has anyway or that the defect made."]}], "vertical_levels": [{"from_charge": "−2", "to_charge": "−1", "above_valence_edge_in_hse06_ev": 1.98, "below_conduction_edge_in_hse06_ev": 2.29}], "states_in_hse06": [{"charge": "+1", "unpaired_electrons": 1, "carriers": "some trapped elsewhere in the film", "lowest_of_the_charges_tried_at_fermi_levels": "below 1.07 eV", "formation_energy_in_r2scan_ev": 4.93, "correction_included_in_hse06_ev": 0.06, "bonds_of_the_added_Sn": "O at 1.98, O at 2.01, O at 2.04, O at 2.07, O at 2.15, O at 2.16 Å", "atoms_with_most_spin": [{"atom": "O40", "spin": 0.55, "from_the_added_atom_angstrom": 5.8, "bonds": "Ti at 1.97, Ti at 1.99, Ti at 2.13 Å"}, {"atom": "O72", "spin": 0.45, "from_the_added_atom_angstrom": 4.1, "bonds": "Ti at 1.97, Ti at 2.01, Ti at 2.01 Å"}], "other_minima": [{"uncorrected_energy_over_this_in_hse06_ev": 1.06, "unpaired_electrons": 1, "carriers": "on or beside the defect"}], "unpaired_electrons_tried_in_either_method": [1], "starts": {"HSE06": 3, "r²SCAN": 10}, "largest_force_ev_per_angstrom": 0.015, "relaxed_positions_of_atoms_that_moved_over_0.15_angstrom": {"O1": [7.56, 7.05, 1.76], "O2": [7.59, 8.4, 5.33], "O4": [2.67, 8.15, 9.74], "O6": [9.38, 9.42, 10.4], "O7": [0.62, 2.22, 2.5], "O8": [8.24, 2.82, 4.56], "O10": [9.87, 0.94, 4.13], "O13": [8.28, 5.06, 10.48], "O15": [4.13, 10.11, 9.25], "O17": [9.77, 8.03, 3.99], "O20": [3.74, 3.39, 7.32], "O21": [2.54, 6.07, 8.23], "O24": [3.6, 8.56, 4.13], "O25": [3.27, 6.6, 1.76], "O26": [7.09, 1.25, 3.06], "O27": [0.13, 3.48, 5.45], "O28": [8.08, 3.43, 1.48], "O29": [2.59, 2.35, 11.32], "O32": [1.47, 6.54, 0.16], "O33": [5.96, 3.98, 8.54], "O34": [7.02, 7.71, 9.62], "O35": [0.86, 5.63, 3.99], "O38": [5.65, 7.28, 3.9], "O39": [5.91, 9.62, 2.48], "O40": [4.34, 2.15, 9.65], "O41": [9.66, 2.08, 7.24], "O43": [8.2, 2.38, 9.46], "O44": [7.04, 10.62, -0.06], "O48": [0.6, 8.34, 7.43], "O51": [6.07, 5.06, 0.42], "O52": [4.5, 0.39, 1.0], "O54": [2.27, 7.21, 5.86], "O55": [1.66, -0.21, 0.51], "O57": [4.63, 3.8, 2.34], "O58": [5.08, 7.73, 0.77], "O59": [10.36, 6.14, 1.32], "O61": [9.95, 6.08, 8.55], "O62": [3.65, 5.55, 4.42], "O64": [4.96, 5.86, 6.81], "O65": [3.42, 4.66, 10.16], "O67": [9.83, 3.92, 3.07], "O68": [1.32, 7.81, 3.14], "O69": [10.87, 3.73, 10.07], "O70": [6.0, 4.39, 4.96], "O71": [7.22, 6.37, 7.35], "O72": [6.12, 2.53, 0.28], "Ti74": [9.55, 1.2, 8.79], "Ti76": [3.35, 6.82, -0.11], "Ti77": [1.17, 2.9, 0.83], "Ti83": [3.93, 4.96, 8.25], "Ti88": [4.46, 3.62, 0.52], "Ti89": [8.82, 2.2, 2.79], "Ti90": [4.42, 3.88, 4.07], "Ti91": [1.48, 6.29, 2.13], "Ti92": [7.94, 9.87, 6.41], "Ti96": [10.63, 10.93, 0.6], "Ti97": [1.01, 3.67, 3.62], "Ti98": [7.45, 3.82, -0.5], "Ti99": [10.31, 5.38, 10.18], "Ti100": [4.76, 8.26, 2.61], "Ti101": [7.35, -0.31, 2.14], "Ti103": [2.3, 7.89, 7.7], "Ti104": [6.51, 6.8, 0.19], "Ti105": [10.49, 1.71, 5.71]}}, {"charge": "0", "unpaired_electrons": 0, "lowest_of_the_charges_tried_at_fermi_levels": "above 1.07 eV and below 3.58 eV", "formation_energy_in_r2scan_ev": 5.38, "bonds_of_the_added_Sn": "O at 1.97, O at 2.00, O at 2.00, O at 2.02, O at 2.12, O at 2.14 Å", "unpaired_electrons_tried_in_either_method": [0], "starts": {"HSE06": 1, "r²SCAN": 8}, "largest_force_ev_per_angstrom": 0.035, "relaxed_positions_of_atoms_that_moved_over_0.15_angstrom": {"O13": [8.16, 4.87, 10.62], "O48": [0.6, 8.4, 7.31], "O59": [10.36, 6.1, 1.28]}}, {"charge": "−1", "unpaired_electrons": 1, "carriers": "some trapped elsewhere in the film", "lowest_of_the_charges_tried_at_fermi_levels": "above 3.58 eV and below 4.04 eV", "formation_energy_in_r2scan_ev": 8.24, "correction_included_in_hse06_ev": -0.03, "bonds_of_the_added_Sn": "O at 1.98, O at 2.00, O at 2.00, O at 2.03, O at 2.10, O at 2.14 Å", "atoms_with_most_spin": [{"atom": "Ti89", "spin": 0.75, "from_the_added_atom_angstrom": 3.3, "bonds": "O at 2.01, O at 2.03, O at 2.04, O at 2.05, O at 2.08, O at 2.10, O at 2.20 Å"}], "unpaired_electrons_tried_in_either_method": [1], "starts": {"HSE06": 2, "r²SCAN": 12}, "largest_force_ev_per_angstrom": 0.031, "relaxed_positions_of_atoms_that_moved_over_0.15_angstrom": {"O48": [0.61, 8.39, 7.31], "O59": [10.36, 6.14, 1.27]}}, {"charge": "−2", "unpaired_electrons": 0, "carriers": "on or beside the defect", "lowest_of_the_charges_tried_at_fermi_levels": "above 4.04 eV", "formation_energy_in_r2scan_ev": 11.3, "correction_included_in_hse06_ev": -0.08, "bonds_of_the_added_Sn": "O at 2.05, O at 2.09, O at 2.18, O at 2.22, Ti at 2.72 Å", "other_minima": [{"uncorrected_energy_over_this_in_hse06_ev": -0.35, "unpaired_electrons": 2, "carriers": "some trapped elsewhere in the film"}], "unpaired_electrons_tried_in_either_method": [0, 2], "starts": {"HSE06": 2, "r²SCAN": 20}, "largest_force_ev_per_angstrom": 0.034, "relaxed_positions_of_atoms_that_moved_over_0.15_angstrom": {"O1": [7.41, 7.14, 1.68], "O2": [7.7, 8.29, 5.51], "O4": [2.66, 8.13, 9.64], "O5": [6.93, 0.02, 5.75], "O6": [9.34, 9.3, 10.3], "O8": [8.53, 2.25, 4.81], "O9": [9.63, 10.4, 5.78], "O10": [10.31, 0.8, 4.12], "O13": [8.15, 5.07, 10.27], "O15": [4.26, 10.03, 9.24], "O20": [3.56, 3.39, 7.17], "O22": [8.18, 9.52, 3.09], "O23": [10.24, 6.37, 5.85], "O25": [3.14, 6.53, 1.64], "O26": [7.2, 1.19, 3.06], "O27": [0.19, 3.5, 5.58], "O28": [8.64, 2.68, 1.37], "O29": [2.44, 2.47, 11.26], "O30": [8.49, 4.55, 6.33], "O31": [6.53, 2.56, 6.61], "O32": [1.31, 6.57, 0.13], "O34": [7.0, 7.72, 9.62], "O35": [0.65, 5.65, 4.12], "O38": [5.81, 7.4, 3.85], "O39": [5.83, 9.67, 2.24], "O40": [4.25, 2.15, 9.54], "O42": [9.32, 0.19, 1.98], "O44": [7.08, 10.74, -0.09], "O45": [4.95, 6.44, 9.12], "O49": [8.39, 6.02, 4.01], "O50": [1.52, 4.44, 2.08], "O51": [6.05, 4.9, 0.28], "O52": [4.38, 0.49, 0.88], "O53": [0.56, 9.97, 2.33], "O57": [4.55, 3.78, 2.25], "O58": [5.02, 7.56, 0.67], "O59": [10.2, 6.13, 1.34], "O61": [9.95, 6.2, 8.58], "O62": [3.74, 5.57, 4.28], "O65": [3.39, 4.67, 10.01], "O67": [9.71, 3.88, 3.29], "O68": [1.43, 7.73, 3.21], "O71": [7.26, 6.31, 7.36], "O72": [6.15, 2.47, 0.56], "Ti76": [3.16, 6.74, -0.2], "Ti78": [0.61, 7.5, 4.95], "Ti79": [9.62, 4.83, 5.01], "Ti81": [5.24, 11.61, 10.05], "Ti85": [10.06, 9.97, 3.43], "Ti86": [7.74, 7.77, 3.81], "Ti87": [5.83, 7.37, 7.88], "Ti88": [4.48, 3.59, 0.38], "Ti89": [9.18, 1.99, 2.91], "Ti91": [1.34, 6.31, 2.06], "Ti95": [9.07, 6.84, 7.25], "Ti97": [0.96, 3.79, 3.72], "Ti98": [7.62, 3.6, 0.13], "Ti100": [4.83, 8.25, 2.42], "Ti101": [7.39, -0.3, 2.13], "Ti102": [5.02, 2.29, 7.81], "Ti107": [7.8, 9.35, 9.31], "Sn108": [8.46, 5.27, 2.11]}}]}